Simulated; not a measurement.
{"formula": "HfIrGa", "space_group": "P-62m", "property": "electric field gradients and quadrupole couplings", "method": {"name": "r²SCAN", "program": "dft", "known_error": "These runs use the DFT code's usual PAW data, as the ground state did."}, "notes": ["The gradients are for atoms at rest. Vzz is the tensor's principal value of largest size. A coupling is the size of eQVzz/h, for the isotope's tabulated quadrupole moment Q (Stone, IAEA, INDC(NDS)-0833, 2021). A site's number counts its element's sites in the structure's order.", "Spin–orbit coupling is left out, which can move the gradients at and beside Hf and Ir. In our tests it moved some heavy elements' by next to nothing, and Bi's in Bi₂Se₃ by over half.", "The gradients are those of the magnetic state, whose order, uneven filling of the orbitals or slight distortion can give a site a gradient or an asymmetry that the structure's symmetry forbids. Where it makes a site's atoms differ, the largest is given. An NQR line leaves out the hyperfine field of that order, which would split it."], "caution": "Some of these results are doubtful; see the notes after them.", "structure": {"cell": {"a": 7.363, "c": 3.191}, "sites": [["Hf", "3f", 0.3854, 0, 0], ["Ir", "1a", 0, 0, 0], ["Ir", "2d", "1/3", "2/3", 0.5], ["Ga", "3g", 0.7209, 0, 0.5]], "relaxed_in": "r²SCAN", "starting_structure": "a calculated one, made by putting other elements into a structure from the Materials Project or the Crystallography Open Database and relaxing it with the learned potential PET-OMat"}, "values": {"sites": {"Hf": {"Vzz_1e21_V_per_m2": -11.3, "asymmetry": 0.68, "isotope": "177Hf", "quadrupole_coupling_size_MHz": 918, "highest_NQR_line_MHz": 187}, "Ir1": {"Vzz_1e21_V_per_m2": 46.0, "asymmetry": 0.0, "Vzz_axis": "along c", "isotope": "191Ir", "quadrupole_coupling_size_MHz": 909, "highest_NQR_line_MHz": 454}, "Ir2": {"Vzz_1e21_V_per_m2": 40.2, "asymmetry": 0.0, "Vzz_axis": "along c", "isotope": "191Ir", "quadrupole_coupling_size_MHz": 793, "highest_NQR_line_MHz": 397}, "Ga": {"Vzz_1e21_V_per_m2": 6.34, "asymmetry": 0.03, "isotope": "69Ga", "quadrupole_coupling_size_MHz": 26.2, "highest_NQR_line_MHz": 13.1}}}, "ground_state": {"method": "r²SCAN", "program": "dft", "energy_above_hull_meV_per_atom": 0, "magnetic_order": "ferromagnetic", "kind_of_order_is_decided_in_this_method": false}, "notes_on_the_results": {"notes": ["By Löwdin's projections in the DFT code, Ir1's d orbitals hold 7.99 electrons, and dxy + dx²−y² − (dxz + dyz)/2 − dz² is +0.14, with z along the axis of Vzz; Ir2's d orbitals hold 7.95 electrons, and dxy + dx²−y² − (dxz + dyz)/2 − dz² is +0.10, with z along the axis of Vzz. These counts move charge from anions to cations, so they compare only between sites with like neighbours, and to about 0.03 electron. A positive imbalance makes Vzz more positive, but uneven p orbitals, which aren't counted, often outweigh it.", "The gradient at Ir1 and Ir2 is less sure than the known error says.", "At Hf and Ga, a coarser mesh of k-points may change the gradient by up to a quarter, or by 0.04 × 10²¹ V/m² where it is small.", "The remaining notes are on the crystal's structure and ground state.", "The magnetic order is undecided, since the lowest states are too close to rank with confidence. DFT often gives a metal weak moments that the real one lacks, so this one's may not be real.", "Spin–orbit coupling takes the ground state's density of states at the Fermi level from 0.31 to 0.24 per eV per atom.", "Spin–orbit coupling takes the ground state's largest spin moment from 0.20 to 0.12 μB."]}, "run_times": {"this_property": ["r²SCAN single point with electric field gradients (9 atoms, 3,146 k-points, spin-polarised): 3.4 min on 16 vCPUs (Intel Xeon).", "r²SCAN single point with electric field gradients on a coarser k-mesh as a check (9 atoms, 1,620 k-points, spin-polarised): 2.8 min on 4 vCPUs (Intel Xeon).", "r²SCAN single point (9 atoms, 768 k-points, spin-polarised): 2.8 min on 4 vCPUs (AMD EPYC).", "Together these used 76 vCPU-minutes."]}}